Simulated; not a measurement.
{"formula": "La2TiVS6", "space_group": "P2_1/c", "property": "orbital make-up of the electronic states", "method": {"name": "r²SCAN, with Löwdin's projections of the states", "program": "our DFT code", "known_error": "In our tests on 61 crystals, our DFT code and VASP agreed within 0.05 eV on a centre and 1 point on a share nine times in ten, but another choice of orbitals often changes a share by 10 to 60% of itself, and typically moves a centre by 0.1 eV, or by 0.3 for an early metal's d and 0.7 for a metal's p."}, "notes": ["Our DFT code projects the states on free atoms' orbitals, made orthogonal by Löwdin's method, and our own script averages over energy, so counts and shares are approximate.", "A shell's centre is the mean energy of the middle 80% of its filled states, over all its element's atoms, and its marks are the means around their 10% and 90% points. Its count includes its share of the bonds, so a formally empty shell has one too.", "The shares of the highest filled and the lowest empty state are means over any states that are degenerate with them. Those within 0.3 eV can differ, since a flatter band nearby can outweigh that state.", "The rest of the states lies in shells that aren't named, such as most elements' outer s, or in no orbital, as between the atoms. Most metals' empty p shells aren't projected on, so their neighbours' counts and shares take in part of that weight.", "The d shell of La is wide enough to take in part of the neighbours' states, so its weight in the filled states can be too high.", "The f shell of La is empty in the free atom, so its count is mixed in from other states, and its weight in the filled states depends much on the projection.", "The remaining notes are on the crystal's structure and ground state.", "r²SCAN can choose the wrong magnetic order, or give one to a crystal that really has none."], "caution": "The crystal's structure or ground state is in some doubt; see the notes after the results.", "structure": {"cell": {"a": 6.416, "b": 7.034, "c": 11.297, "beta": 124.05}, "sites": [["La", "4e", 0.2847, 0.0948, 0.7507], ["Ti", "2a", 0, 0, 0], ["V", "2d", 0.5, 0, 0.5], ["S", "4e", 0.1471, 0.0169, 0.2482], ["S", "4e", 0.2302, 0.6957, 0.0494], ["S", "4e", 0.3631, 0.1885, 0.0488]], "relaxed_in": "r²SCAN", "starting_structure": "a calculated one from the Alexandria database"}, "values": {"filled_shells": {"La 5d": {"electrons_per_atom": 1.7, "centre_eV": null, "lower_mark_eV": null, "upper_mark_eV": -2.0}, "La 4f": {"electrons_per_atom": 0.2, "centre_eV": -2.39, "lower_mark_eV": -4.1, "upper_mark_eV": -0.8}, "Ti 3d": {"electrons_per_atom": 2.6, "centre_eV": -3.58, "lower_mark_eV": null, "upper_mark_eV": -1.1}, "V 3d": {"electrons_per_atom": 3.7, "centre_eV": -1.41, "lower_mark_eV": -4.6, "upper_mark_eV": -0.1}, "S 3p": {"electrons_per_atom": 4.7, "centre_eV": -3.24, "lower_mark_eV": -4.9, "upper_mark_eV": -1.7}}, "shares_within_0.3_eV_of_the_valence_band_top_percent": {"V 3d": 69, "S 3p": 18, "Ti 3d": 7, "La 5d": 3, "La 4f": 2, "the rest": 2}, "shares_within_0.3_eV_of_the_conduction_band_bottom_percent": {"Ti 3d": 70, "S 3p": 10, "V 3d": 9, "La 5d": 5, "La 4f": 2, "the rest": 4}, "shares_of_the_highest_filled_state_percent": {"V 3d": 63, "S 3p": 21, "Ti 3d": 9, "La 4f": 2, "La 5d": 2, "the rest": 2}, "shares_of_the_lowest_empty_state_percent": {"Ti 3d": 70, "V 3d": 13, "La 5d": 6, "S 3p": 5, "La 4f": 2, "the rest": 3}}, "ground_state": {"method": "r²SCAN", "program": "our DFT code", "energy_above_hull_meV_per_atom": 0, "magnetic_order": "antiferromagnetic"}, "notes_on_the_results": {"notes": ["Part of La 5d lies far down, among the s bands, which pull its lower mark down to −12.8 eV, and can pull its centre too, which comes out at −4.63 eV, so neither is given as a value.", "Part of Ti 3d lies far down, among the s bands, which pull its lower mark down to −7.7 eV, so that isn't given as a value.", "Energies are from the valence-band top, and states are counted down to −12 eV, or −17 for La 5d, Ti 3d, V 3d and S 3p. A shell may have gaps between its marks, so its centre is a mean and needn't be a level. Weight in a distant band can pull a mark far out, and the centre too.", "The remaining notes are on the crystal's structure and ground state.", "Without a U, the gap in r²SCAN of a compound with moments on an open d shell can be several times too narrow."]}, "run_times": {"this_property": ["Our DFT code, r²SCAN single point with density of states (20 atoms, 60 k-points, 432-point k-mesh for the density of states, spin-polarised): 2.4 min on 16 vCPUs (AMD EPYC)."]}}